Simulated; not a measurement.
{"formula": "SrCa3Zn8", "space_group": "R3m", "property": "relaxed structure and formation energy", "method": {"name": "r²SCAN", "program": "dft", "known_error": "On alloys and other crystals with few anions or none in our tests, it missed measured formation enthalpies by 0.05 eV per atom and volumes by 1.5% on average. Its competing phases and elements may have used any of our builds. Put on one zero, their energies agreed within 0.13 meV per atom in nine of ten, but about one magnetic run in fifty ended in another state."}, "notes": ["A learned potential took the relaxation's first steps, and DFT finished it. No distortion of lower symmetry was looked for, except any that an order of spins or orbitals brings, so the crystal may be unstable against one.", "The hull is built from a list of measured and predicted phases of these elements, in the same method. Most of those were relaxed by a learned potential and then loosely by DFT, which in a few left the potential's cell as it was.", "The states at the Fermi level are averaged over about 0.1 eV.", "A label such as Ca1 counts that element's sites, in the structure's order.", "The formation energy is relative to fcc Sr (ferromagnetic in r²SCAN, unlike the real metal; the moments lower that metal by about 8 meV per Sr atom), fcc Ca and hcp Zn.", "Our list of phases has no other structure of this formula, so none was compared."], "structure": {"cell": {"a": 5.562, "c": 27.242}, "sites": [["Sr", "3a", 0, 0, 0], ["Ca", "3a", 0, 0, 0.1255], ["Ca", "3a", 0, 0, 0.4995], ["Ca", "3a", 0, 0, 0.6237], ["Zn", "3a", 0, 0, 0.3112], ["Zn", "3a", 0, 0, 0.8128], ["Zn", "9b", 0.1657, 0.8343, 0.3973], ["Zn", "9b", 0.1681, 0.8319, 0.8941]], "relaxed_in": "r²SCAN", "before_relaxation": {"source": "a calculated one from the Alexandria database", "space_group": "R3m", "cell": {"a": 5.619, "c": 27.685}, "sites": [["Sr", "3a", 0, 0, 0], ["Ca", "3a", 0, 0, 0.1258], ["Ca", "3a", 0, 0, 0.4994], ["Ca", "3a", 0, 0, 0.6234], ["Zn", "3a", 0, 0, 0.3112], ["Zn", "3a", 0, 0, 0.813], ["Zn", "9b", 0.1661, 0.8339, 0.3971], ["Zn", "9b", 0.1678, 0.8322, 0.8942]]}}, "values": {"formation_energy_eV_per_atom": -0.242, "energy_above_hull_meV_per_atom": 57, "cohesive_energy_eV_per_atom": 1.89, "band_gap_eV": 0.0, "states_at_fermi_level_per_eV_per_atom": 0.53, "unenhanced_sommerfeld_coefficient_mJ_per_K2_per_mol_of_atoms": 1.25, "density_g_per_cm3": 4.99, "volume_Å3_per_atom": 20.27, "magnetic_order": "none", "dimensions_of_bonding": 3, "is_polar": true, "nearest_neighbours_Å": {"Zn–Zn": 2.74, "Ca–Zn": 3.2, "Sr–Zn": 3.27}, "neighbours": {"Sr": "12 Zn (3 at 3.27, 6 at 3.28 and 3 at 3.31 Å) and 4 Ca at 3.42 Å", "Ca1": "12 Zn (3 at 3.20, 6 at 3.25 and 3 at 3.26 Å), 3 Ca at 3.40 Å and 1 Sr at 3.42 Å", "Ca2": "12 Zn (3 at 3.21, 6 at 3.24 and 3 at 3.26 Å) and 4 Ca (1 at 3.38 and 3 at 3.40 Å)", "Ca3": "12 Zn (3 at 3.26, 6 at 3.27 and 3 at 3.33 Å), 1 Ca at 3.38 Å and 3 Sr at 3.42 Å", "Zn1": "6 Zn (3 at 2.78 and 3 at 2.84 Å), 3 Ca at 3.26 Å and 3 Sr at 3.27 Å [icosahedron]", "Zn2": "6 Zn (3 at 2.74 and 3 at 2.76 Å) and 6 Ca at 3.26 Å [icosahedron]", "Zn3": "6 Zn at 2.76 to 2.84 Å, 4 Ca (1 at 3.21, 2 at 3.25 and 1 at 3.33 Å) and 2 Sr at 3.28 Å [icosahedron]", "Zn4": "6 Zn at 2.74 to 2.80 Å, 5 Ca (1 at 3.20, 2 at 3.24 and 2 at 3.27 Å) and 1 Sr at 3.31 Å [icosahedron]"}, "lowest_mixture_of_other_formulas": [{"formula": "CaZn2", "space_group": "Imma", "share_of_atoms": 0.75, "formation_energy_eV_per_atom": -0.318, "structure_is_from": "the Materials Project"}, {"formula": "SrZn2", "space_group": "Imma", "share_of_atoms": 0.25, "formation_energy_eV_per_atom": -0.246, "structure_is_from": "the Materials Project"}], "energy_above_that_mixture_meV_per_atom": 57}, "notes_on_the_results": {"notes": ["No lower state came from starting with parallel or opposed spins."]}, "run_times": {"relaxation_and_ground_state": ["The learned potential PET-MAD, first guess at the structure, which DFT may not use (12 atoms): 15 s on 4 vCPUs (Intel Xeon).", "r²SCAN single point, 10 runs (12 atoms): from 16 s (200 k-points, light settings) to 58 s (392 k-points) on 4 vCPUs, summing to 5.4 min.", "r²SCAN single point, 2 runs (24 atoms, spin-polarised, light settings): 10 s (98 k-points) and 30 s (100 k-points) on 16 vCPUs (AMD EPYC).", "r²SCAN relaxation, 2 runs (12 atoms): 13 s (196 k-points, 5 steps) and 15 s (392 k-points, 4 steps) on 16 vCPUs (AMD EPYC).", "r²SCAN single point with band energies (12 atoms, 196 k-points, bands at 98 k-points): 15 s on 16 vCPUs (AMD EPYC).", "Together these used 45 vCPU-minutes."]}}